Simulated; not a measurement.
{"formula": "MgRhCu2", "space_group": "I-4m2", "property": "orbital make-up of the electronic states", "method": {"name": "r²SCAN, with Löwdin's projections of the states", "program": "our DFT code", "known_error": "In our tests on 61 crystals, our DFT code and VASP agreed within 0.05 eV on a centre and 1 point on a share nine times in ten, but another choice of orbitals often changes a share by 10 to 60% of itself, and typically moves a centre by 0.1 eV, or by 0.3 for an early metal's d and 0.7 for a metal's p."}, "notes": ["Our DFT code projects the states on free atoms' orbitals, made orthogonal by Löwdin's method, and our own script averages over energy, so counts and shares are approximate.", "A shell's centre is the mean energy of the middle 80% of its filled states, over all its element's atoms, and its marks are the means around their 10% and 90% points. Its count includes its share of the bonds, so a formally empty shell has one too.", "Energies are from the Fermi level, and states are counted down to −12 eV. A shell may have gaps between its marks, so its centre is a mean and needn't be a level. Weight in a distant band can pull a mark far out, and the centre too.", "Densities of states are of both spins, and are converged to about 5%, except beside narrow peaks and in dips. Those at the Fermi level are averaged over about 0.1 eV, so beside a steep edge they take in its tail."], "caution": "Some of these results are doubtful; see the notes after them.", "structure": {"cell": {"a": 3.843, "c": 7.198}, "sites": [["Mg", "2a", 0, 0, 0], ["Rh", "2c", 0, 0.5, 0.25], ["Cu", "2b", 0, 0, 0.5], ["Cu", "2d", 0, 0.5, 0.75]], "relaxed_in": "r²SCAN", "starting_structure": "a calculated one from the Alexandria database"}, "values": {"filled_shells": {"Rh 4d": {"electrons_per_atom": 8.9, "centre_eV": -2.0, "lower_mark_eV": -4.1, "upper_mark_eV": -0.6}, "Cu 3d": {"electrons_per_atom": 9.8, "centre_eV": -2.73, "lower_mark_eV": -3.9, "upper_mark_eV": -1.3}}, "states_at_the_fermi_level_per_eV_per_atom": 0.41, "mean_states_per_eV_per_atom_in_ranges_from_the_fermi_level": {"−1.5 to 0 eV": 1.13, "−0.3 to 0 eV": 0.61, "0 to 0.3 eV": 0.34, "0 to 1.5 eV": 0.28}, "shares_at_the_fermi_level_percent": {"Rh 4d": 45, "Cu 3d": 15, "the rest": 40}, "states_at_the_fermi_level_per_eV_per_atom_of_its_element": {"Rh 4d": 0.74, "Cu 3d": 0.13}}, "ground_state": {"method": "r²SCAN", "program": "our DFT code", "energy_above_hull_meV_per_atom": 84, "magnetic_order": "none"}, "notes_on_the_results": {"notes": ["Within 1.5 eV of the Fermi level the density of states, per eV and atom and averaged over about 0.1 eV, is highest (2.28) at −0.85 eV. It stays above half of that from −1.13 to −0.63 eV. Within 1.5 eV of the Fermi level it is lowest (0.25) at +1.15 eV.", "The rest of the states lies in shells that aren't named, such as most elements' outer s, or in no orbital, as between the atoms. At the Fermi level it is so large that the named shells are a poor description. Most metals' empty p shells aren't projected on, so their neighbours' counts and shares take in part of that weight."]}, "run_times": {"this_property": ["Our DFT code, r²SCAN single point with density of states (4 atoms, 11×11×11 k-mesh, 19×19×19 k-mesh for the density of states): 34 s on 4 vCPUs (Intel Xeon)."]}}